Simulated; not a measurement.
{"formula": "BaMgS2", "space_group": "Pnma", "property": "large polarons", "method": {"name": "r²SCAN+rVV10, by Fröhlich's model and Feynman's solution of it, from the band masses, the Born charges and the vibrations at Γ, with the response to a field in r²SCAN", "program": "dft", "known_error": "In our tests on six simple semiconductors and halides, the electrons' coupling lay within 20% of the value that follows from measurements in five (listed by Devreese, arXiv:cond-mat/0004497) and was half of it in CuCl (whose measured phonon we took from memory), and holes, edges of d or f bands and compounds of Pb, Bi or Po weren't tested."}, "notes": ["Masses are in electron masses, at the polar phonons' energy from each band edge, and α is the Fröhlich coupling. The model leaves out short-range forces, which can trap a carrier whatever its α.", "The remaining notes are on the crystal's structure and ground state.", "The gap in r²SCAN+rVV10 is typically 20 to 30% too narrow, by our tests."], "caution": "Some of these results are doubtful; see the notes after them.", "values": {"electron_frohlich_coupling": 2.08, "electron_polaron_binding_meV": 69, "electron_polaron_mass_m_e": 0.75, "hole_frohlich_coupling": 3.32, "hole_polaron_binding_meV": 116, "hole_polaron_mass_m_e": null, "mean_longitudinal_polar_phonon_meV": 32}, "structure": {"cell": {"a": 7.192, "b": 4.126, "c": 14.019}, "sites": [["Ba", "4c", 0.1885, 0.25, 0.1308], ["Mg", "4c", 0.2917, 0.25, 0.8666], ["S", "4c", 0.0515, 0.25, 0.7421], ["S", "4c", 0.2543, 0.25, 0.4584]], "relaxed_in": "r²SCAN+rVV10", "starting_structure": "a calculated one from the Open Quantum Materials Database"}, "ground_state": {"method": "r²SCAN+rVV10", "program": "dft", "energy_above_hull_meV_per_atom": 19, "magnetic_order": "none"}, "notes_on_the_results": {"notes": ["ε∞ is 4.40 and ε₀ is 11.1, and 1/ε∞ − 1/ε₀, as a mean over directions, is 0.136. The longitudinal polar modes that screen most lie between 15 and 53 meV. One mean stands for them only roughly.", "Electrons, at Γ: the conductivity mass is 0.50, and α uses ⟨√m⟩² = 0.52. Summed over the polar modes, α is 2.08, and with a mean phonon of 32 meV the length √(ħ/2mω) is 15.2 Å. The polaron is bound by 68.6 meV, and its mass is 0.75.", "Holes, at Γ: the conductivity mass is 0.93, and α uses ⟨√m⟩² = 1.5. Summed over the polar modes, α is 3.32, and with a mean phonon of 33 meV the length √(ħ/2mω) is 8.7 Å. The polaron is bound by 116 meV, and its mass is 7.8. With the band's anisotropy, the coupling is taken to add to the polaron's mass as α = 6.31 would in a round band. By direction and band, the masses run from about 0.28 to 6.7 or more, so one mass stands for them only roughly. The polaron's mass counts as no value, since at so strong a coupling it rises steeply with any error in α, and the carrier may trap itself."]}, "run_times": {"this_property": ["r²SCAN+rVV10 finite-difference Γ-point phonons with their ground state (16 atoms, 48 k-points): 2.0 min on 16 vCPUs (Intel Xeon).", "r²SCAN DFPT permittivity and Born charges with their ground state (16 atoms, 48 k-points, further k-points of its own for the field's response): 2.1 min on 16 vCPUs (Intel Xeon).", "r²SCAN+rVV10 single point with band energies (16 atoms, 24 k-points, bands at 56 k-points): 33 s on 16 vCPUs (Intel Xeon).", "Together these used 75 vCPU-minutes."]}}